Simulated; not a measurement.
{"formula": "Li3DySb2", "space_group": "P-3m1", "property": "point defect", "of": {"defect": "Cr on Li's site", "site": ["Li", "2d", "1/3", "2/3", 0.1475]}, "method": {"name": "r²SCAN supercell at one k-point, searched from several starting structures in PBEsol, corrected for its size, and set against HSE06's band edges", "program": "VASP 6.6.1, with our DFT code for the band edges and the permittivity, and pydefect 0.10.1 for the correction", "known_error": "Twenty-nine levels of Ti to Cu, nearly all in tetrahedral semiconductors, were 0.2 eV from measured ones on average, but both in gaps of over 3.5 eV were 0.8 too high; formation energies were 0.5 eV off for Schottky and Frenkel pairs, nearly all in halides, and a like calculation of neutral oxygen vacancies was 0.8 eV off; those tests had no host whose gap r²SCAN closes."}, "notes": ["Charges from +3 to −1 were calculated, in a supercell of 54 atoms whose images lie 10.6 Å apart. There, at one mean-value k-point, away from Γ, VASP relaxed 28 defect structures with PBEsol, and then, with r²SCAN, the best at each charge that the defect held. A relaxation stops, often at its first step in the second functional, once it is predicted to gain under 4 meV more in the first or 8 meV in the second, and that gain is counted. One that runs out of steps may have up to 50 meV left. The size correction (after Kumagai and Oba) uses a static permittivity of 24 to 28 by axis, from our DFT code's perturbation theory with r²SCAN. That functional gives this crystal next to no gap, so the permittivity is a rough one, from a coarse k-mesh that avoids the points of high symmetry. Of two sites it is on the one that is lowest at a charge of +3, by 0.66 eV in PBEsol. Its other charges were started only there, and on another site its levels may differ.", "Where Cr has a partly filled d or f shell, its levels are less sure, since r²SCAN misplaces such a shell.", "Only the nearest neighbours are listed, so longer bonds may be left out.", "The remaining notes are on the crystal's structure and ground state.", "Dy is calculated as trivalent, with its 4f electrons held in the core, so their moment and levels are left out. Its PAW file is pslibrary's, regenerated with an added f projector that was set by agreement with VASP.", "The ground state's values with spin–orbit coupling are our DFT code's without it, plus the changes that VASP finds in r²SCAN, since our DFT code can't add it with our PAW files that hold 4f electrons in the core."], "caution": "Some of these results are doubtful; see the notes after them.", "values": {"host_band_gap_eV": 0.12, "stable_charges": [0], "transition_levels": [], "formation_energy_with_fermi_level_at_valence_band_top_eV": {"0": 0.47}, "formation_energy_with_fermi_level_in_mid_gap_eV": 0.47, "growth_for_these_energies": {"favours_the_defect": "most", "chemical_potentials_from_elements_at_0_K_eV": {"Cr": 0.0, "Li": -0.92}, "in_equilibrium_with": ["elemental Cr", "solid DySb from the Materials Project", "solid CrSb from the Materials Project"]}, "unpaired_electrons": {"0": 5}}, "structure": {"cell": {"a": 4.527, "c": 7.172}, "sites": [["Li", "1a", 0, 0, 0], ["Li", "2d", "1/3", "2/3", 0.1475], ["Dy", "1b", 0, 0, 0.5], ["Sb", "2d", "1/3", "2/3", 0.7479]], "relaxed_in": "r²SCAN", "starting_structure": "a calculated one from the Materials Project"}, "ground_state": {"method": "r²SCAN", "program": "our DFT code", "energy_above_hull_meV_per_atom": 0, "magnetic_order_without_4f_moments": "none"}, "notes_on_the_results": {"notes": ["Aligned by the mean electrostatic potential, HSE06's valence-band top lies 0.13 eV below r²SCAN's, and its conduction-band bottom 0.01 eV below r²SCAN's, whose gap is 0.01 eV with the supercell's settings. Since its bands meet or nearly do, r²SCAN's edges needn't be the same states as HSE06's, so whatever rests on them is rough. Spin–orbit coupling is left out, and may narrow that gap by up to a few tenths of an eV. The 4f electrons of Dy are held in the core, so any band edge, level or trapping that they would bring is left out. Unless it is said below, a deep level stays put while those edges move, so its depth changes by that edge's shift.", "The defect is neutral at every Fermi level, with no level in the gap.", "At a charge of 0, with five unpaired electrons and 89% of the atoms' spin on one Cr, it has 4 Sb at 2.75 to 2.83 Å and 6 Li at 2.86 to 3.33 Å, where Li had 4 Sb at 2.72 to 2.87 Å and 6 Li at 2.82 to 3.36 Å.", "With the Fermi level at the valence-band top, the formation energy is 4.09 eV at a charge of +3, 2.62 eV at +2 and 3.50 eV at −1. By these runs those charges are never stable, and in a larger cell the defect may not keep them.", "The remaining notes are on the crystal's structure and ground state.", "The ground state's bands, in r²SCAN, touch or overlap only slightly, and that functional can close a real gap."]}, "run_times": {"this_property": ["Our DFT code, r²SCAN single point, 2 runs (6 atoms): 6 s (100 k-points) and 8 s (384 k-points) on 4 vCPUs (AMD EPYC).", "Our DFT code, HSE06 single point with band energies (6 atoms, 144 k-points, bands at 1 k-point): 38 s on 16 vCPUs (AMD EPYC).", "Our DFT code, r²SCAN single point with band energies (6 atoms, 196 k-points, bands at 4 k-points): 7 s on 4 vCPUs (AMD EPYC).", "Our DFT code, r²SCAN DFPT permittivity and Born charges with their ground state (6 atoms, 75 k-points): 1.8 min on 4 vCPUs (AMD EPYC).", "Our DFT code, r²SCAN DFPT Γ-point phonons with their ground state (6 atoms, 75 k-points): 4.2 min on 4 vCPUs (AMD EPYC).", "pydefect, finite-size charge corrections, 32 runs: 2 to 4 s each on 4 vCPUs, summing to 82 s.", "Its runs, timed or not, include those on the perfect crystal, and any on an element, but not those behind its hull of competing phases."]}}